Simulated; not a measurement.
{"material": "amorphous SiO₂/largely crystalline HfO₂ with an oxide layer of 50% La and 50% Pr", "family": "dipole layers between amorphous silica and largely crystalline hafnia", "design": {"dopant": "Pr", "codopant": "La", "share": 50}, "added_cations_1e14_per_cm2": {"La": 3.63, "Pr": 3.63}, "method": "Learned potentials made this structure. NEP89 quenched the two films, and PET-MAD relaxed them, and then, with every mass set to 25 u, melted the middle of the stack at 5000 K, held it at 3200 K for 4.5 ps, cooled it to 1400 K in 9 ps and then to 100 K, and relaxed it. r²SCAN in our DFT code at 500 eV (PAW, Γ point, dipole correction) then relaxed it for up to 12 steps, towards 0.12 eV/Å. Atoms tagged 0 stayed where the potentials put them, and those tagged 2 moved as one body. The undoped stacks' and crystalline oxides' values were calculated beforehand in our DFT code, with the same PAW files. A threshold shift is the vacuum step of a blank, which is the same stack with a layer of HfO₂, less this stack's. The learned potential is poor for open 4f shells, so it melted La in place of Pr, and only the DFT relaxation tells the two apart. There Pr is trivalent, with its 4f electrons held in the core, so their levels are left out of the gap.", "check_against_measurements": "This method missed its check: for six elements, differences between mean shifts were 0.32 V off, where 0.25 was allowed and predicting no change gives 0.44. That supports a large change's direction, and not its size. The other quantities are unchecked. No measured shift was compared for Pr.", "limits": "There is no silicon channel, gate metal or fixed charge, and the layer was put at the interface by hand. The potentials have no explicit long-range electrostatics. PET-MAD's energies favour large dipoles more than r²SCAN's do, so it probably exaggerates differences between layers. The slab's free faces can set its gap. The melt's height is fixed by an assumed volume for each oxide, which the added thickness mostly repeats.", "note": "This is one small glass. Its step scatters from glass to glass by 0.6 to 1.2 V, depending on the layer, so only the mean of many is a prediction. A state's shares are as our DFT code divides it among the atoms, and another division would give other shares.", "caution": "Some of these results are doubtful; see the notes after them.", "zero_of_the_shifts": "The blank only adds HfO₂ to HfO₂, which should shift nothing, yet its vacuum step lies 0.26 ± 0.05 V from that of the stack with no layer, for an unknown cause. So the zero of these shifts is unsure by about that much, and those from the blank were mostly more negative than the measured ones.", "threshold_shift_of_all_cells_V": {"mean": -0.665, "standard_error": 0.074, "cells": 126, "mean_from_the_stack_with_no_layer": -0.4}, "r2SCAN": {"vacuum_step_hafnia_less_silica_eV": -0.643, "slab_gap_eV": 4.079, "highest_filled_state_shares": {"Si": 0.0, "O": 0.95, "Hf": 0.05, "La": 0.0, "Pr": 0.0}, "lowest_empty_state_shares": {"Si": 0.07, "O": 0.62, "Hf": 0.1, "La": 0.12, "Pr": 0.09}, "threshold_shift_V": -1.152, "largest_force_left_eV_per_angstrom": 0.263, "dopants": {"La": {"effective_coordination_number": 3.86, "oxygen_bond_angstrom": 2.339, "share_of_its_oxygens_on_Si": 0.33, "share_of_its_oxygens_on_Hf": 0.61}, "Pr": {"effective_coordination_number": 5.08, "oxygen_bond_angstrom": 2.361, "share_of_its_oxygens_on_Si": 0.37, "share_of_its_oxygens_on_Hf": 0.68}}, "Si_O_Si_bridges": 42, "oxygens_on_one_Si": 12, "O_O_bonds": 0}, "structure_from_the_learned_potentials": {"cell_angstrom": [10.5, 10.5, 29.0], "elements": "Si O O Si O O Si O O O O O O O O O O O Si Si O Si O O O O Si Si O O Si O O Si Si O Si O Si Si O O O O Si Si O O O O O O O Si Si O O O Si Si Si O O Si O O O Si O O O Si O O O O Hf O O O O Hf O O O O Hf O O O O O O Hf O Hf O O Hf O O O O Hf Hf Hf Hf Hf O Hf Hf Hf Hf O Hf Hf Hf O Hf O O O O Hf O Hf O O O O O O O O O O Hf O O Hf O Hf O O O O La Pr O O O O Pr O La O O O La Pr O La Pr O", "tags": "00100110100011011001000010011011101100100111100001101101110010010111010111121121111211222212122221221222112121112122112211122111221212221122211211111111111111111111", "positions_angstrom": [[9.808, 4.388, 5.806], [6.827, 3.411, 7.6], [9.829, 6.639, 11.938], [0.954, 9.727, 6.254], [6.502, 7.398, 5.258], [4.993, 7.122, 9.661], [2.958, 4.458, 8.901], [2.878, 5.903, 8.162], [8.558, 7.416, 9.634], [0.759, 0.532, 5.268], [5.803, 4.938, 5.81], [9.678, 7.114, 7.262], [5.098, 5.576, 11.95], [4.66, 1.445, 12.064], [9.866, 4.404, 7.421], [2.893, 8.311, 8.934], [1.089, 2.737, 11.721], [4.779, 7.23, 7.095], [6.358, 0.833, 6.242], [10.064, 2.835, 11.394], [8.28, 4.0, 5.412], [10.03, 7.358, 5.698], [0.396, 3.266, 5.314], [7.738, 0.859, 7.14], [6.352, 4.622, 9.859], [0.888, 8.255, 5.572], [6.811, 3.658, 6.004], [9.99, 6.958, 10.342], [2.32, 9.481, 11.399], [4.859, 0.7, 6.958], [0.008, 4.201, 8.858], [2.737, 6.983, 11.296], [6.604, 3.163, 12.002], [3.263, 0.778, 7.392], [5.826, 3.455, 8.848], [0.936, 1.656, 15.02], [3.914, 7.117, 8.438], [10.159, 9.804, 7.276], [8.572, 0.203, 10.987], [6.037, 6.415, 6.453], [4.265, 3.652, 8.419], [9.092, 5.71, 14.32], [5.859, 2.101, 9.712], [1.549, 3.703, 8.714], [3.46, 5.567, 11.704], [0.844, 1.93, 6.118], [7.196, 6.24, 7.612], [6.655, 10.052, 5.261], [10.175, 5.834, 5.132], [3.165, 4.507, 10.532], [0.009, 5.609, 9.655], [2.39, 1.992, 6.682], [0.58, 8.094, 10.142], [5.991, 1.777, 11.304], [7.415, 8.677, 5.655], [9.325, 1.425, 11.791], [9.685, 3.208, 9.853], [3.162, 0.932, 8.97], [9.21, 0.554, 7.787], [8.287, 7.394, 8.03], [7.252, 0.864, 16.344], [6.299, 2.237, 5.397], [8.869, 8.301, 5.01], [2.177, 8.268, 10.369], [10.222, 1.77, 7.318], [9.43, 3.94, 12.453], [6.967, 0.471, 11.256], [6.372, 4.672, 11.466], [7.6, 8.695, 7.297], [8.982, 0.319, 9.404], [2.43, 9.941, 6.922], [9.002, 5.484, 12.751], [0.725, 3.162, 18.852], [7.072, 7.84, 14.387], [6.171, 5.216, 20.382], [6.127, 9.006, 23.978], [3.708, 5.259, 15.047], [2.91, 7.373, 19.208], [2.629, 9.009, 23.98], [4.135, 2.255, 18.073], [6.246, 0.05, 20.249], [7.863, 1.252, 19.901], [1.448, 10.283, 17.557], [4.373, 6.604, 21.976], [8.662, 0.452, 15.595], [3.458, 9.863, 14.834], [4.372, 2.606, 23.552], [9.625, 6.568, 23.937], [0.875, 9.328, 22.167], [2.625, 3.754, 23.99], [7.784, 5.676, 17.985], [6.123, 1.313, 23.923], [4.982, 8.724, 12.907], [2.626, 10.443, 22.446], [0.868, 1.358, 21.967], [6.127, 10.444, 22.45], [4.371, 1.353, 21.966], [9.061, 7.618, 16.324], [9.627, 10.448, 22.453], [9.627, 9.011, 23.985], [9.586, 5.553, 20.208], [4.376, 9.326, 22.161], [7.876, 1.357, 21.971], [4.377, 7.86, 23.556], [9.646, 4.224, 18.468], [5.32, 3.51, 17.06], [0.873, 2.606, 23.557], [7.211, 6.597, 16.221], [6.12, 3.755, 23.98], [1.056, 6.563, 19.787], [6.06, 9.249, 18.654], [7.642, 6.553, 19.809], [7.878, 7.86, 23.557], [5.833, 5.194, 15.712], [6.124, 5.194, 22.456], [2.624, 5.195, 22.462], [2.528, 9.374, 18.93], [8.219, 2.973, 19.052], [0.876, 7.862, 23.562], [9.623, 1.315, 23.927], [4.256, 9.733, 18.002], [4.057, 7.225, 15.016], [4.018, 3.306, 15.585], [9.625, 5.198, 22.463], [7.879, 6.606, 21.975], [0.083, 6.147, 15.955], [9.45, 0.217, 20.124], [0.337, 6.082, 17.984], [7.876, 4.08, 22.17], [7.88, 9.329, 22.164], [0.646, 8.451, 19.489], [2.626, 6.567, 23.933], [7.451, 0.3, 17.908], [2.621, 1.313, 23.918], [0.875, 4.081, 22.175], [6.129, 6.564, 23.927], [5.279, 8.865, 14.953], [9.747, 4.28, 16.436], [4.371, 4.077, 22.165], [7.874, 2.608, 23.557], [9.623, 3.757, 23.989], [4.379, 6.042, 19.744], [2.576, 5.118, 20.35], [0.871, 6.609, 21.979], [1.908, 5.454, 15.723], [4.538, 5.027, 18.09], [2.588, 2.51, 19.874], [2.473, 8.276, 13.594], [6.026, 0.131, 15.62], [8.734, 9.306, 11.76], [7.526, 5.67, 12.039], [2.94, 5.255, 13.175], [9.082, 8.868, 14.224], [6.127, 8.098, 16.825], [2.69, 1.273, 11.056], [5.71, 7.582, 19.652], [2.62, 0.184, 20.332], [0.534, 7.767, 14.665], [2.866, 1.131, 16.144], [9.735, 9.496, 18.026], [8.022, 8.342, 19.06], [6.268, 8.061, 11.385], [9.637, 2.62, 14.862], [7.028, 2.46, 16.391]]}, "structure_after_r2SCAN": {"cell_angstrom": [10.5, 10.5, 29.0], "elements": "Si O O Si O O Si O O O O O O O O O O O Si Si O Si O O O O Si Si O O Si O O Si Si O Si O Si Si O O O O Si Si O O O O O O O Si Si O O O Si Si Si O O Si O O O Si O O O Si O O O O Hf O O O O Hf O O O O Hf O O O O O O Hf O Hf O O Hf O O O O Hf Hf Hf Hf Hf O Hf Hf Hf Hf O Hf Hf Hf O Hf O O O O Hf O Hf O O O O O O O O O O Hf O O Hf O Hf O O O O La Pr O O O O Pr O La O O O La Pr O La Pr O", "tags": "00100110100011011001000010011011101100100111100001101101110010010111010111121121111211222212122221221222112121112122112211122111221212221122211211111111111111111111", "positions_angstrom": [[9.808, 4.388, 5.806], [6.827, 3.411, 7.6], [9.867, 6.675, 11.869], [0.954, 9.727, 6.254], [6.502, 7.398, 5.258], [4.987, 7.085, 9.648], [2.958, 4.457, 8.918], [2.878, 5.903, 8.162], [8.543, 7.414, 9.622], [0.759, 0.532, 5.268], [5.803, 4.938, 5.81], [9.678, 7.114, 7.262], [5.068, 5.571, 11.937], [4.662, 1.494, 12.056], [9.866, 4.404, 7.421], [2.927, 8.341, 8.915], [1.126, 2.805, 11.561], [4.779, 7.23, 7.095], [6.358, 0.833, 6.242], [10.085, 2.897, 11.356], [8.28, 4.0, 5.412], [10.03, 7.358, 5.698], [0.396, 3.266, 5.314], [7.738, 0.859, 7.14], [6.318, 4.623, 9.825], [0.888, 8.255, 5.572], [6.811, 3.658, 6.004], [9.998, 6.97, 10.273], [2.142, 9.435, 11.388], [4.859, 0.7, 6.958], [0.015, 4.196, 8.85], [2.65, 6.95, 11.208], [6.617, 3.205, 11.99], [3.263, 0.778, 7.392], [5.816, 3.44, 8.842], [0.897, 1.922, 14.754], [3.914, 7.117, 8.438], [10.159, 9.804, 7.276], [8.595, 0.279, 10.977], [6.037, 6.415, 6.453], [4.265, 3.652, 8.419], [8.858, 5.873, 14.195], [5.884, 2.087, 9.708], [1.55, 3.706, 8.688], [3.424, 5.577, 11.722], [0.844, 1.93, 6.118], [7.196, 6.24, 7.612], [6.655, 10.052, 5.261], [10.175, 5.834, 5.132], [3.161, 4.504, 10.544], [0.012, 5.603, 9.631], [2.39, 1.992, 6.682], [0.561, 8.091, 9.942], [6.002, 1.815, 11.311], [7.415, 8.677, 5.655], [9.341, 1.499, 11.804], [9.636, 3.23, 9.826], [3.159, 0.922, 8.973], [9.21, 0.554, 7.787], [8.287, 7.394, 8.03], [6.988, 1.094, 15.983], [6.299, 2.237, 5.397], [8.869, 8.301, 5.01], [2.133, 8.261, 10.306], [10.222, 1.77, 7.318], [9.47, 4.024, 12.434], [7.007, 0.528, 11.311], [6.335, 4.695, 11.424], [7.6, 8.695, 7.297], [8.988, 0.383, 9.398], [2.43, 9.941, 6.922], [8.957, 5.573, 12.644], [0.234, 3.299, 18.665], [6.922, 8.09, 13.976], [5.626, 5.407, 19.944], [5.587, 9.234, 23.584], [3.621, 5.448, 15.244], [2.447, 7.626, 18.836], [2.089, 9.237, 23.586], [4.247, 2.698, 18.123], [5.752, 0.26, 19.865], [7.284, 1.548, 19.52], [1.056, 10.557, 17.144], [3.833, 6.832, 21.582], [8.481, 0.61, 15.421], [3.2, 9.964, 14.487], [3.832, 2.834, 23.158], [9.085, 6.796, 23.543], [0.335, 9.556, 21.773], [2.085, 3.982, 23.596], [7.373, 5.873, 17.615], [5.583, 1.541, 23.529], [4.727, 8.796, 12.589], [2.086, 10.671, 22.052], [0.328, 1.586, 21.573], [5.587, 10.672, 22.056], [3.831, 1.581, 21.572], [8.85, 7.871, 16.122], [9.087, 10.676, 22.059], [9.087, 9.239, 23.591], [9.074, 5.759, 19.869], [3.836, 9.554, 21.767], [7.336, 1.585, 21.577], [3.837, 8.088, 23.162], [9.238, 4.407, 18.188], [5.41, 3.812, 16.996], [0.333, 2.834, 23.163], [7.013, 6.891, 15.822], [5.58, 3.983, 23.586], [0.604, 6.847, 19.469], [5.648, 9.462, 18.273], [7.16, 6.766, 19.424], [7.338, 8.088, 23.163], [5.787, 5.371, 15.428], [5.584, 5.422, 22.062], [2.084, 5.423, 22.068], [2.088, 9.621, 18.499], [7.58, 3.258, 18.56], [0.336, 8.09, 23.168], [9.083, 1.543, 23.533], [3.848, 9.997, 17.575], [4.038, 7.39, 14.878], [4.023, 3.462, 15.573], [9.085, 5.426, 22.069], [7.339, 6.834, 21.581], [-0.165, 6.362, 15.739], [8.881, 0.524, 19.745], [-0.073, 6.207, 17.75], [7.336, 4.308, 21.776], [7.34, 9.557, 21.77], [0.221, 8.717, 19.079], [2.086, 6.795, 23.539], [7.014, 0.555, 17.557], [2.081, 1.541, 23.524], [0.335, 4.309, 21.781], [5.589, 6.792, 23.533], [5.049, 9.117, 14.575], [9.574, 4.43, 16.192], [3.831, 4.305, 21.771], [7.334, 2.836, 23.163], [9.083, 3.985, 23.595], [3.889, 6.26, 19.253], [2.111, 5.353, 19.933], [0.331, 6.837, 21.585], [1.723, 5.922, 15.568], [4.088, 5.468, 17.433], [2.26, 2.719, 19.573], [2.305, 8.053, 13.481], [5.801, 0.426, 15.152], [8.818, 9.361, 11.666], [7.526, 5.706, 11.878], [2.894, 5.412, 13.21], [8.959, 9.174, 14.047], [5.964, 8.44, 16.437], [2.671, 1.19, 11.115], [5.228, 7.783, 19.217], [2.134, 0.405, 19.928], [0.282, 7.964, 14.429], [2.784, 1.301, 15.784], [9.285, 9.839, 17.728], [7.586, 8.551, 18.744], [6.255, 8.057, 11.358], [9.441, 2.755, 14.699], [6.92, 2.694, 15.95]]}, "notes_on_the_results": {"known_limit": "Where our DFT code holds a lanthanide's 4f shell in the core, it uses pslibrary's PAW files with an added f projector. That projector was set by agreement with VASP, so a repeat in VASP isn't wholly independent. "}, "run_times": ["melt and quench of 2 cells with the learned potential PET-MAD, 64 runs (164 atoms): 2,612 to 6,873 s each on 4 vCPUs (AMD EPYC, Intel Xeon).", "r²SCAN relaxation in our DFT code, 126 runs (164 atoms): 172 to 1,145 s each on 16 vCPUs (AMD EPYC, Intel Xeon).", "HSE06 single point in our DFT code, 4 runs (164 atoms): 485 to 807 s each on 16 vCPUs (AMD EPYC, Intel Xeon)."]}